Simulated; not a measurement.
{"formula": "Li", "space_group": "Fm-3m", "property": "orbital make-up of the electronic states", "method": {"name": "r²SCAN, with Löwdin's projections of the states", "program": "our DFT code", "known_error": "In our tests on 61 crystals, our DFT code and VASP agreed within 0.05 eV on a centre and 1 point on a share nine times in ten, but another choice of orbitals often changes a share by 10 to 60% of itself, and typically moves a centre by 0.1 eV, or by 0.3 for an early metal's d and 0.7 for a metal's p."}, "notes": ["Densities of states are of both spins, and are converged to about 5%, except beside narrow peaks and in dips. Those at the Fermi level are averaged over about 0.1 eV, so beside a steep edge they take in its tail."], "structure": {"cell": {"a": 4.379}, "sites": [["Li", "4a", 0, 0, 0]], "relaxed_in": "r²SCAN", "starting_structure": "a measured one from the Crystallography Open Database"}, "values": {"states_at_the_fermi_level_per_eV_per_atom": 0.47, "mean_states_per_eV_per_atom_in_ranges_from_the_fermi_level": {"−1.5 to 0 eV": 0.36, "−0.3 to 0 eV": 0.43, "0 to 0.3 eV": 0.48, "0 to 1.5 eV": 0.42}}, "ground_state": {"method": "r²SCAN", "program": "our DFT code", "energy_above_hull_meV_per_atom": 0, "magnetic_order": "none"}, "notes_on_the_results": {"notes": ["This analysis names no shell of its elements.", "Within 1.5 eV of the Fermi level the density of states, per eV and atom and averaged over about 0.1 eV, is highest (0.48) at +0.10 eV. Within 1.5 eV of the Fermi level it is lowest (0.30) at the lower end of that range."]}, "run_times": {"this_property": ["Our DFT code, r²SCAN single point with density of states (1 atom, 14×14×14 k-mesh, 26×26×26 k-mesh for the density of states): 3 s on 4 vCPUs (AMD EPYC)."]}}